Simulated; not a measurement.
{"formula": "PbWO4I", "space_group": "C2/m", "property": "spin–orbit splittings at the band edges", "method": {"name": "r²SCAN with spin–orbit coupling", "program": "dft", "known_error": "In our tests on 11 semiconductors with no atom heavier than tellurium, r²SCAN's split-off energies were typically 5% under the measured ones (in Carrier and Wei, arXiv:cond-mat/0403409), while its gaps are usually too narrow, and its spin splittings have had only one test against measurement (Sakano et al., arXiv:1205.3005)."}, "notes": ["The bands, and so the gap, were made self-consistent with spin–orbit coupling, with no atom moved.", "The crystal has an inversion, which with time reversal keeps every level twofold, so no band's spins are split.", "Coordinates of k are in the reciprocal axes of the conventional cell.", "The remaining notes are on the crystal's structure and ground state.", "The gap in r²SCAN+rVV10 is typically 20 to 30% too narrow, by our tests.", "With spin–orbit coupling a gap in r²SCAN+rVV10 is usually too narrow, so it needn't be nearer the real one than the gap without."], "values": {"r²SCAN_gap_without_the_coupling_eV": 1.31, "r²SCAN_gap_with_the_coupling_eV": 1.18, "valence_top_at": "near k = (0.22, 0, 0.07)", "conduction_bottom_at": "near k = (1, 0.17, −0.5)", "valence_spin_splitting_meV": 0, "valence_spin_splitting_coefficient_α_eV_Å": 0, "conduction_spin_splitting_meV": 0, "conduction_spin_splitting_coefficient_α_eV_Å": 0}, "structure": {"cell": {"a": 11.841, "b": 7.219, "c": 7.12, "beta": 104.64}, "sites": [["Pb", "4i", 0.2288, 0, 0.3411], ["W", "4i", 0.1277, 0, 0.7657], ["O", "4i", 0.0233, 0, 0.2444], ["O", "4i", 0.2121, 0, 0.0111], ["O", "8j", 0.1639, 0.1949, 0.6386], ["I", "4i", 0.4673, 0, 0.8059]], "relaxed_in": "r²SCAN+rVV10", "starting_structure": "a calculated one from the Alexandria database"}, "ground_state": {"method": "r²SCAN+rVV10", "program": "dft", "energy_above_hull_meV_per_atom": 124, "magnetic_order": "none"}, "notes_on_the_results": {"notes": ["Without the coupling, neither edge is a threefold level that lies clear of the other bands, so no split-off energy is given."]}, "run_times": {"this_property": ["r²SCAN single point (14 atoms, 48 k-points): 33 s on 4 vCPUs (Intel Xeon).", "r²SCAN single point (14 atoms, 144 k-points): 9 s on 16 vCPUs (Intel Xeon).", "r²SCAN single point with band energies, 2 runs (14 atoms, 48 k-points): 10 s (bands at 76 k-points) and 13 s (bands at 41 k-points) on 16 vCPUs (Intel Xeon).", "r²SCAN single point with band energies (14 atoms, 48 k-points, bands at 15 k-points): 48 s on 4 vCPUs (Intel Xeon).", "r²SCAN+SOC single point with band energies (14 atoms, 48 k-points, with a search for the band edges over many further k-points): 18 s on 16 vCPUs (Intel Xeon).", "Together these used 19 vCPU-minutes."]}}